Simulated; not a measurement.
{"property": "XPS core-level shifts at a defect", "host": "silicon", "formula": "Si", "space_group": "Fd-3m", "defect": "Al on a site of Si next to C on a site of Si", "symbol": "Al_Si–C_Si(-1)", "charge": -1, "series": ["Core-level shifts of C in silicon", "Core-level shifts of Al in silicon", "Core-level shifts of the host's atoms around a guest on a site of Si next to C on a site of Si in silicon"], "method": "Every value is calculated by DFT, and not measured, in the plane-wave PAW program VASP 6.6.1. The cell has 216 sites, on a lattice from r²SCAN in our DFT code, with one mean-value k-point, a cutoff of 410 eV and the PAW files Al_GW, C and Si_GW. The start is the lowest state of this charge in an earlier search of many sites, shapes and spins, in r²SCAN and HSE06. Its relaxation is in the meta-GGA r²SCAN, as a closed shell. That state's bonds, charges and core levels are used to choose at most three atoms, within 5.5 Å of the defect. On that structure, r²SCAN, the screened hybrid HSE06 and the GGA PBEsol give each one's binding energy as the difference of two total energies (ΔSCF), without and with a whole core hole. Its electron leaves the cell, the valence electrons relax, and the atoms and the other core electrons are held. The hole has no spin, and there is no spin–orbit coupling. Such an energy holds a constant of the PAW file, so only its shift is given, from a reference in the same supercell. Our own code aligns each cell with the perfect one by its far atoms' core levels, and takes out the potential of a charged defect's images, as Kumagai and Oba's point charges (Phys. Rev. B 89, 195205) in the crystal's calculated static permittivity. The warm-ups start from neutral atoms' density, which in a charged cell draws a harmless warning from VASP's mixer (BRMIX).", "definitions": "A positive shift is to a higher binding energy. It's that between two peaks of one sample, with one Fermi level, in the limit of few defects. A defect that moves the Fermi level also moves all the peaks together, which isn't counted. A charged defect's own potential is counted, with no screening by free carriers or by a nearby defect of the other sign. The initial-state part is from the Kohn–Sham core level in the ground state, and the screening part is the rest, which is negative where the electrons screen the hole better than at the reference. The final state is the one that an SCF with a closed shell reached, and there are no satellites, widths or intensities. Few atoms lie beside a dilute defect, so a shift doesn't show that its peak could be seen. A small v is a vacancy.", "lab_check": "This method missed its lab check, whose mark was a mean miss of 25%. On 36 shifts of a host's atom with one or two known bonds changed, r²SCAN's mean miss was 0.63 eV, or 56% of the measured shifts' mean size (59% in HSE06 and 52% in PBEsol). Of the 34 that were measured at 0.3 eV or more, it gave 33 the right sign and 1 almost no shift, but it gave the smaller shift of Si–H in silicon the wrong sign. All are lines of O, C, Si, Ge or As, so no metal's line was checked, and none was measured at a lone defect in a bulk crystal. They are of the same bond at a surface, at an interface or in a film, where its strain, screening and charge differ. Our shift was too large in 13 of the 14 where our defect was charged (mostly O–H), and too small in 15 of the 22 where it was neutral. On 6 shifts between two forms of a guest, mostly in heavily doped or implanted samples, r²SCAN's mean miss was 2.55 eV (89%), with every sign right. Most of that miss is from two shifts in SiO₂ between forms of opposite charge, which it made about 2.5 times too large.", "known_error": "In our tests in r²SCAN, a cell about twice as large moved 35 shifts at 16 charged defects by a mean 0.02 eV (1.5% of their mean size) and at most 0.08, and 12 shifts at 6 neutral ones by a mean 0.04 eV (6%) and at most 0.15, at a deep defect in silicon. A cutoff of 600 eV with harder PAW files for the light elements moved 20 shifts by a mean 0.01 eV (0.7%). Like atoms' core levels in the perfect cells differ by up to 0.04 eV, and mostly by under 0.01, so a shift of under 0.1 eV means little. Searching 61 defects again, with three times the random moves, found a lower state at 7 of their 183 stable charges (4%).", "notes": ["With one k-point, atoms that should be alike beside a deep defect in silicon can differ in their places and shifts, and the most shifted of them is the one given. ", "In our tests on a few gas molecules, the frozen core of this PAW file for Al put two Al 2p shifts a mean 0.15 eV (12%) off all-electron ΔSCF's in PySCF.", "In our tests on a few gas molecules, the frozen core of this PAW file for Si made Si 2p shifts about 10% larger than all-electron ΔSCF's in PySCF with bonds to F or Cl, and about 20% with bonds to O."], "lines": [{"line": "C 1s", "atom": "C1", "which": "the defect's own C", "neighbours_in_r²SCAN": "3 Si at 1.97 Å and 1 Al at 2.09 Å", "against": "the line of C_Si(0) in the same crystal", "shift_eV": {"r²SCAN": -0.9, "HSE06": -0.92, "PBEsol": -0.84}, "agreement_between_methods": "The three methods agree on the sign. They span 0.08 eV, or 9% of their mean size.", "parts_in_r²SCAN_eV": {"initial_state": -0.98, "screening": 0.08}, "alignment_and_images_included_in_r²SCAN_eV": -0.22, "reference_sites_in_r²SCAN": [{"neighbours": "4 Si at 2.01 to 2.02 Å"}]}, {"line": "Al 2p", "atom": "Al2", "which": "the defect's own Al", "neighbours_in_r²SCAN": "1 C at 2.09 Å and 3 Si at 2.47 Å", "against": "the line of Al_Si(-1) in the same crystal", "shift_eV": {"r²SCAN": 0.74, "HSE06": 0.73, "PBEsol": 0.66}, "agreement_between_methods": "The three methods agree on the sign. They span 0.08 eV, or 11% of their mean size.", "parts_in_r²SCAN_eV": {"initial_state": 0.66, "screening": 0.08}, "alignment_and_images_included_in_r²SCAN_eV": -0.03, "reference_sites_in_r²SCAN": [{"neighbours": "4 Si at 2.41 to 2.42 Å"}]}, {"line": "Si 2p", "atom": "Si6", "which": "the Si whose bonds the defect changes most, or one of several such, which is on or near a site of its own, 2.5 Å from the nearest part of the defect", "neighbours_in_r²SCAN": "3 Si at 2.34 to 2.37 Å and 1 Al at 2.47 Å", "against": "the line of Si in the perfect crystal", "shift_eV": {"r²SCAN": -0.8, "HSE06": -0.8, "PBEsol": -0.72}, "agreement_between_methods": "The three methods agree on the sign. They span 0.08 eV, or 10% of their mean size.", "parts_in_r²SCAN_eV": {"initial_state": -0.79, "screening": -0.01}, "alignment_and_images_included_in_r²SCAN_eV": -0.24, "reference_sites_in_r²SCAN": [{"neighbours": "4 Si at 2.36 Å"}]}], "structure_in_r²SCAN": {"shape": "One C lies on a 4-fold site of Si, with 3 Si at 1.97 Å and 1 Al at 2.09 Å. One Al lies 0.40 Å from a 4-fold site of Si, with 1 C at 2.09 Å and 3 Si at 2.47 Å. Those two atoms are 2.09 Å apart.", "largest_force_eV_per_Å": 0.02, "triplet_above_the_closed_shell_at_this_structure_and_k_point_eV": 1.08, "nearest_and_most_shifted_atoms": {"columns": "atom, x, y and z (Å from the defect's middle), and initial-state shift (eV; Al 2p, C 1s and Si 2p) from its own site in the perfect crystal, or for one of the defect's own atoms from its reference", "rows": ["C1 0.603 -0.606 -0.603 -0.98", "Al2 -0.603 0.606 0.603 +0.66", "Si3 1.705 -1.704 0.606 +0.30", "Si4 -0.605 -1.704 -1.704 +0.30", "Si5 1.703 0.606 -1.703 +0.29", "Si6 0.539 2.153 2.156 -0.79", "Si7 -2.156 2.152 -0.538 -0.79", "Si8 -2.155 -0.537 2.154 -0.78", "Si9 3.192 -3.192 -0.529 -0.23", "Si10 0.528 -3.192 -3.192 -0.23", "Si11 3.191 -0.529 -3.191 -0.23", "Si12 0.514 -3.159 2.120 -0.20", "Si13 -2.120 -3.159 -0.514 -0.20", "Si14 0.510 2.118 -3.157 -0.20", "Si15 3.157 2.119 -0.510 -0.20", "Si16 3.158 -0.512 2.120 -0.20", "Si17 1.891 3.557 0.863 -0.38", "Si18 -0.860 -1.890 3.556 -0.38", "Si19 -3.556 -1.891 0.860 -0.38", "Si20 1.893 0.862 3.558 -0.38", "Si21 -3.558 0.862 -1.893 -0.38"]}, "references": {"Al_Si(-1)": "One Al lies on a 4-fold site of Si, with 4 Si at 2.41 to 2.42 Å.", "C_Si(0)": "One C lies on a 4-fold site of Si, with 4 Si at 2.01 to 2.02 Å."}, "primitive_cell_Å": ["0.0000 2.7221 -2.7221", "-2.7221 -2.7221 0.0000", "0.0000 2.7221 2.7221"], "supercell_matrix": [[-3, -6, -3], [-3, 0, 3], [-3, 0, -3]], "nearest_image_Å": 16.3}, "run_times": ["r²SCAN relaxation in VASP, with core levels and a triplet's single point, 2 runs (216 atoms): 1,058 to 3,955 s each on 16 vCPUs (AMD EPYC, Intel Xeon).", "r²SCAN relaxation of the perfect cell in VASP, with core levels and Bader charges (216 atoms): 645 s on 16 vCPUs (AMD EPYC).", "r²SCAN relaxation in VASP, with core levels, a triplet's single point and Bader charges (216 atoms): 1,351 s on 16 vCPUs (AMD EPYC).", "r²SCAN single point in VASP, and its Bader charges in critic2 (216 atoms): 600 s on 16 vCPUs (AMD EPYC).", "r²SCAN single points without a core hole and with each, in VASP, from a semilocal warm-up, 4 runs (216 atoms): 972 to 4,014 s each on 16 vCPUs (AMD EPYC, Intel Xeon).", "HSE06 single point without a core hole, in VASP, from a semilocal warm-up, 4 runs (216 atoms): 1,360 to 2,105 s each on 16 vCPUs (AMD EPYC).", "HSE06 single point with a core hole, in VASP, from a semilocal warm-up, 6 runs (216 atoms): 1,426 to 3,667 s each on 16 vCPUs (AMD EPYC, Intel Xeon).", "PBEsol single points without a core hole and with each, in VASP, from a semilocal warm-up, 4 runs (216 atoms): 401 to 1,241 s each on 16 vCPUs (AMD EPYC).", "PBEsol single point without a core hole, in VASP, from a semilocal warm-up (216 atoms): 205 s on 16 vCPUs (AMD EPYC)."]}